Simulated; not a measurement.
{"formula": "InGaO3", "space_group": "R-3", "property": "Bader charges", "method": {"name": "r²SCAN, with Bader's analysis of the density", "program": "our DFT code", "known_error": "In our tests on over 100 crystals, our DFT code's and VASP's mean charges of an element differed by 0.01 e in the median, and by about 0.3 e at most, in perchlorates, where our DFT code's match a calculation with all the electrons."}, "notes": ["A Bader charge is not an oxidation state: in a salt it's usually smaller, and in an alloy it also counts how the atoms share the space.", "Our own script averages the atoms' charges, and gives any maximum of the density on a bond between two like atoms of a non-metal or metalloid to those atoms.", "The remaining notes are on the crystal's structure and ground state.", "The gap of an oxide of Zn, Cd, In or tetravalent Sn in r²SCAN is often half the real one."], "values": {"mean_charges_e": {"In": 1.95, "Ga": 2.0, "O": -1.32}, "mean_basin_volumes_Å3": {"In": 11.7, "Ga": 7.3, "O": 12.2}}, "structure": {"cell": {"a": 5.226, "c": 14.113}, "sites": [["In", "6c", 0, 0, 0.1382], ["Ga", "6c", 0, 0, 0.3504], ["O", "18f", 0.0223, 0.3797, 0.9216]], "relaxed_in": "r²SCAN", "starting_structure": "a calculated one from the Alexandria database"}, "ground_state": {"method": "r²SCAN", "program": "our DFT code", "energy_above_hull_meV_per_atom": 44, "magnetic_order": "none"}, "notes_on_the_results": {"notes": ["The remaining notes are on the crystal's structure and ground state.", "The crystal lies 44 meV per atom above another structure of this formula, a measured one (COD 4031807) in space group P6_3/mmc."]}, "run_times": {"this_property": ["Our DFT code, r²SCAN single point with Bader charges (10 atoms, 7×7×7 k-mesh): 10 s on 4 vCPUs (AMD EPYC)."]}}